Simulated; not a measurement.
{"formula": "ZrNBr", "space_group": "Pmmn", "property": "lattice thermal conductivity", "of": {"temperature_K": 600}, "method": {"name": "the phonons' Boltzmann equation with three-phonon, four-phonon and isotope scattering, and wave-like tunnelling between branches, on forces from r²SCAN+rVV10", "program": "The DFT code, phono3py 4.13 and FourPhonon 1.3, with our own scripts for the force constants", "known_error": "In our test of r²SCAN+rVV10 near 300 K on 14 crystals of layers or chains, and none of molecules, it was typically a factor of 1.4 from the measured value, and mostly too high."}, "notes": ["The conductivity is a mean over directions, for the perfect lattice as it is at 0 K, whether or not that survives to this temperature.", "The force constants were fitted to the forces in 156 randomly displaced supercells, with Born charges found by perturbation theory with r²SCAN.", "Across weak bonds the value is the least sure: in three layered crystals, other random supercells moved it by 11 to 24%, and the ratio of the best direction to the worst by up to 37%.", "The strongest bonds set the cubic forces' share, which says little of a loosely held atom.", "The carriers' medians are weighted by the heat that each mode carries, and that of the free path needn't be the product of the other two. These medians follow whichever modes still carry the heat, so more scattering can raise them.", "The carriers' speed along a direction is only its part that way, and the figures that name no direction are of the mean.", "Branches are counted from the lowest at each wavevector.", "The phonons' mesh has 1,995 wavevectors, and a listed mode's share of the heat is that of all its equivalent wavevectors together. The modes nearest Γ also stand for the longer waves that the mesh misses, so their shares, and those of the lowest frequencies, depend on the mesh. The four-phonon rates are sampled at random, so the lifetime and share of a mode that is scattered mostly that way can be far off.", "Tunnelling between branches is in the conductivity, and is left out of the shares of the heat and of the medians.", "Wavevectors q are in the reciprocal axes of the conventional cell.", "The remaining notes are on the crystal's structure and ground state.", "A real form can lie above another if it is made at high pressure or temperature. DFT can also misrank two forms, as r²SCAN puts rutile above anatase, and hcp Co above bcc.", "The gap in r²SCAN+rVV10 is typically 20 to 30% too narrow, by our tests."], "caution": "Some of these results are doubtful; see the notes after them.", "structure": {"origin_choice": 2, "cell": {"a": 3.611, "b": 4.103, "c": 8.701}, "sites": [["Zr", "2a", 0.25, 0.25, 0.1017], ["N", "2b", 0.25, 0.75, 0.032], ["Br", "2b", 0.25, 0.75, 0.6586]], "relaxed_in": "r²SCAN+rVV10", "starting_structure": "a measured one from the Crystallography Open Database"}, "values": {"conductivity_W_per_m_K": 3.6, "conductivity_by_axis_W_per_m_K": {"a": 5.8, "b": 4.6, "c": 0.43}, "isotopically_pure_conductivity_W_per_m_K": 3.6, "conductivity_in_100_nm_grains_W_per_m_K": 3.1, "conductivity_by_axis_within_one_100_nm_grain_W_per_m_K": {"a": 4.9, "b": 4.1, "c": 0.34}, "frequency_below_which_heat_is_carried_in_100_nm_grains_cm-1": {"50%": 129, "90%": 548}, "percent_of_heat_by_the_lowest_three_branches_in_100_nm_grains": 28, "lattice_thermal_diffusivity_mm2_per_s": 2.0, "isochoric_heat_capacity_MJ_per_m3_K": 1.82, "heat_carriers": {"median_free_path_nm": 5.0, "median_speed_km_per_s": 3.1, "median_lifetime_ps": 1.8, "percent_of_heat_capacity_that_carries_half_the_heat": 7.9}, "heat_carriers_along_the_best_direction": {"median_speed_km_per_s": 2.7, "median_lifetime_ps": 2.5, "percent_of_heat_capacity_that_carries_half_the_heat": 3.5}, "heat_carriers_along_the_worst_direction": {"median_speed_km_per_s": 1.5, "median_lifetime_ps": 9.8, "percent_of_heat_capacity_that_carries_half_the_heat": 0.12}, "frequency_below_which_heat_is_carried_cm-1": {"50%": 114, "90%": 534}, "percent_of_heat_by_frequency_cm-1": {"0 to 100": 44, "100 to 200": 23, "200 to 300": 5, "300 to 400": 2, "400 to 500": 10, "500 to 600": 9, "600 to 700": 4, "over 700": 2}, "percent_of_heat_by_branch": {"1": 6, "2": 10, "3": 19, "4": 12, "5": 9, "6": 3, "7 to 18": 40}, "modes_that_carry_the_most_heat": [{"branch": 3, "at": "q = (1/19, 0, 0)", "equivalent_wavevectors": 2, "frequency_cm-1": 30, "speed_km_per_s": 6.0, "lifetime_ps": 54, "percent_of_heat": 3.1}, {"branch": 3, "at": "q = (1/19, 0, 1/7)", "equivalent_wavevectors": 4, "frequency_cm-1": 32, "speed_km_per_s": 5.7, "lifetime_ps": 26, "percent_of_heat": 2.6}, {"branch": 2, "at": "q = (0, 1/15, 0)", "equivalent_wavevectors": 2, "frequency_cm-1": 22, "speed_km_per_s": 3.8, "lifetime_ps": 63, "percent_of_heat": 1.7}, {"branch": 2, "at": "q = (0, 1/15, 1/7)", "equivalent_wavevectors": 4, "frequency_cm-1": 24, "speed_km_per_s": 3.6, "lifetime_ps": 30, "percent_of_heat": 1.2}, {"branch": 2, "at": "q = (1/19, 0, 0)", "equivalent_wavevectors": 2, "frequency_cm-1": 19, "speed_km_per_s": 3.4, "lifetime_ps": 57, "percent_of_heat": 1.1}, {"branch": 2, "at": "q = (1/19, 0, 1/7)", "equivalent_wavevectors": 4, "frequency_cm-1": 21, "speed_km_per_s": 3.2, "lifetime_ps": 28, "percent_of_heat": 0.9}, {"branch": 15, "at": "q = (1/19, 0, 1/7)", "equivalent_wavevectors": 4, "frequency_cm-1": 511, "speed_km_per_s": 26, "lifetime_ps": 0.49, "percent_of_heat": 0.7}, {"branch": 3, "at": "q = (1/19, 1/15, 1/7)", "equivalent_wavevectors": 8, "frequency_cm-1": 40, "speed_km_per_s": 3.6, "lifetime_ps": 8.5, "percent_of_heat": 0.6}], "heat_capacity_weighted_anharmonic_linewidth_percent_of_frequency": 5.3, "that_linewidth_without_four_phonon_scattering_percent": 2.7, "cubic_forces_at_classical_thermal_displacements_percent_of_harmonic": 18, "four_phonon_percent_of_heat_carrying_phonons_scattering": 24, "tunnelling_percent_of_conductivity": 4}, "ground_state": {"method": "r²SCAN+rVV10", "program": "dft", "energy_above_hull_meV_per_atom": 43, "magnetic_order": "none"}, "notes_on_the_results": {"notes": ["The conductivity would be 59% higher without four-phonon scattering, and 4% lower in the relaxation-time approximation. The rise without four-phonon scattering is more than those collisions' share suggests, partly since it rests on modes with little other scattering, which are sampled coarsely.", "Our own correction for the longest sound waves, which phono3py's mesh samples poorly, gives 5% of the conductivity.", "The grains' walls are taken to scatter every phonon. The conductivity in grains includes 0.16 W/(m K) of tunnelling, which was calculated again with the walls' scattering added to the modes' widths. The values by axis within one grain include tunnelling.", "Tunnelling isn't calculated again for the mean values without four-phonon scattering and with one isotope of each element, but is held at 0.16 W/(m K).", "By the fitted force constants, the lowest optical mode at Γ is 53 cm⁻¹, moving the atoms mostly along b, with 100% of its kinetic energy on Br; and the lowest mode of the waves that double the cell, at q = (0, 0, 1/2), is 22 cm⁻¹, moving the atoms mostly along b, with 62% of its kinetic energy on Zr and 29% on Br. Under 40 cm⁻¹ the fit can be off by tens of cm⁻¹, and can hide a weak instability. A mode can be low because its atoms are heavy, so these shares needn't show which atom is held most loosely.", "At 600 K its phonons are strongly damped. Heat then also shifts their frequencies, which is left out, and can change the value by a third or more.", "A separate calculation of its harmonic spectrum, by frozen waves, found no imaginary mode at its own wavevectors.", "The remaining notes are on the crystal's structure and ground state.", "The crystal lies 43 meV per atom above another structure of this formula, one from the Materials Project in space group R-3m."]}, "run_times": {"this_property": ["Drawing of randomly displaced supercells: 1 s on 4 vCPUs (AMD EPYC).", "r²SCAN+rVV10 single point, 158 runs: from 7 s (18 atoms, 8 k-points) to 30 s (30 atoms, 8 k-points) on 4 vCPUs (Intel Xeon), summing to 37 min.", "r²SCAN+rVV10 single point, 2 runs (30 atoms, 10 k-points): 5 to 7 s each on 16 vCPUs (Intel Xeon).", "r²SCAN DFPT permittivity and Born charges with their ground state (6 atoms, 120 k-points, further k-points of its own for the field's response): 30 s on 4 vCPUs (Intel Xeon).", "phono3py and FourPhonon, phonon Boltzmann transport with three-phonon scattering and randomly sampled four-phonon processes, after a fit of force constants to given forces (6 atoms, 1,995 three-phonon q-points): 3.5 min on 16 vCPUs (AMD EPYC).", "Together these used 3.5 vCPU-hours."]}}